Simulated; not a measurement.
{"formula": "Co4InGe6", "space_group": "I-42m", "property": "optical response and colour of a metal", "method": {"name": "r²SCAN", "program": "dft", "known_error": "In our tests on 21 metals, its reflectance near 633 nm missed the measured one by 4 percentage points in the median, but by 19 to 28 in copper, TiN and AuAl₂, and in an earlier test by 38 in VN."}, "notes": ["The spectrum is that of independent particles, without local fields or spin–orbit coupling. The free electrons' damping isn't calculated, but taken as 0.1 eV. The transitions between bands are smeared by 0.1 eV, and their lifetimes, which would smooth peaks and dips, are left out.", "A reflectance is a flat surface's at normal incidence, and the colour is that of its mirror reflection in daylight. They and ε are means over polarisations. The film is free-standing and has that mean ε, and the sunlight is AM1.5G. The sphere is far smaller than the wavelength, and a value for a range is a mean over photon energy. The dip is the lowest clear local minimum from 390 to 750 nm, and its place is only rough.", "The lowest plasmon is taken as the first energy at which ε₁ rises through zero with an ε₂ under 2, or under 5 if that zero is sharp. The strongest peak of energy loss can lie far higher. Over 8 eV ε₁ often grazes zero, so the plasmon can be many eV wide, and another zero could have counted. Its energy hasn't been tested against measurement.", "The remaining notes are on the crystal's structure and ground state.", "r²SCAN puts the magnetic metals Cr, Fe and Co too low in energy beside many of their compounds, so one that has been made can seem unstable, most of all where that element is among its competing phases."], "structure": {"cell": {"a": 6.127, "c": 8.725}, "sites": [["Co", "8i", 0.1883, 0.1883, 0.4221], ["In", "2a", 0, 0, 0], ["Ge", "4c", 0, 0.5, 0], ["Ge", "8i", 0.1601, 0.1601, 0.7034]], "relaxed_in": "r²SCAN", "starting_structure": "a calculated one, made by putting other elements into a structure from the Materials Project or the Crystallography Open Database and relaxing it with the learned potential PET-OMat"}, "values": {"unscreened_plasma_energy_of_free_electrons_eV": 3.32, "least_unscreened_plasma_energy_over_polarisations_eV": 2.29, "polarisation_of_plasmon_and_onset": "across c", "lowest_plasmon_eV": 18.2, "interband_onset_eV": null, "reflectance_percent": {"450 nm": 49, "550 nm": 48, "633 nm": 46, "650 nm": 45}, "permittivity_at_633_nm": {"ε1": 15, "ε2": 17}, "dip_in_reflectance": {"wavelength_nm": 730, "reflectance_percent": 44}, "interband_ε2": {"0.5 eV": 52, "0.75 eV": 24, "1 eV": 18, "1.25 eV": 16, "1.5 eV": 16, "2 eV": 18, "3 eV": 19, "5 eV": 15}, "colour_CIELAB": {"L*": 75, "a*": 0, "b*": -1, "C*": 1}, "sunlight_absorbed_by_an_opaque_piece_percent": 51, "daylight_through_a_10_nm_film_percent": 22, "width_of_hyperbolic_range_eV": 0.0, "absorption_of_a_small_sphere_in_water_um2_per_um3": {"400 to 700 nm": 8.8, "700 to 1350 nm": 5.5}, "mean_interband_ε2_from_800_to_2500_nm": 22}, "ground_state": {"method": "r²SCAN", "program": "dft", "energy_above_hull_meV_per_atom": 56, "magnetic_order": "none"}, "notes_on_the_results": {"notes": ["The free electrons' plasma energy is 3.32 eV (3.7 across c and 2.3 along c). The plasmon is given for light polarised across c, where the crystal conducts best. That polarisation's ε₁ first rises through zero at 1.11 eV, but with an ε₂ of 16 that is too damped to count as a plasmon. The lowest zero that is sharp, or has little loss, is the plasmon at 18.20 eV.", "Up to 8 eV, the mean ε₂ of the transitions between bands has a local peak of 22 at 4.0 eV. For light polarised across c, the ε₂ of the transitions between bands is already over 1 at 0.3 eV, the lowest energy that is looked at, so no onset is given. A clear window, in which it stays under 1 just above the plasmon, is looked for only where the plasmon lies under 5 eV.", "At 633 nm, depending on the polarisation, it reflects 47% across c and 44% along c, a contrast of 3 points.", "The absorption of a small sphere of it in water has no strong, clear peak between 0.5 and 5 eV, but rises to 36 μm² per μm³ by 5 eV. The sphere's plasmon needs ε₁ near −3.5 and a small ε₂.", "From 0.33 eV to 1.11 eV, ε₁ is negative for one polarisation and positive for another, and that is the widest of several such stretches. But to count as hyperbolic it has to be larger in size than ε₂ in both, and no such range is 0.05 eV wide. Within that stretch it comes nearest at 0.79 eV, where ε is −12 + 26i across c and 11 + 24i along c."]}, "run_times": {"this_property": ["r²SCAN single point with independent-particle optics (11 atoms, 7×7×7 k-mesh, 156 bands, k·p interpolation between the k-points): 2.0 min on 4 vCPUs (AMD EPYC)."]}}